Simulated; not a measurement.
{"formula": "In2PaI4Cl2", "space_group": "C2/m", "property": "magnetic ground state among collinear orders", "method": {"name": "r²SCAN+rVV10", "program": "dft", "known_error": "On compounds of Ce, Yb and the actinides in our tests, it told rightly whether a magnet has a net moment or is an antiferromagnet in 29 of 41, and gave moments to 30 of 43 that have no magnetic order. Its competing phases and elements may have used any of our builds. Put on one zero, their energies agreed within 0.13 meV per atom in nine of ten, but about one magnetic run in fifty ended in another state."}, "notes": ["The moments are spins alone, and a site's is that within a sphere whose radius is about 0.4 of its atom's shortest bond.", "The values with spin–orbit coupling rest on a further run, with no atom moved and the spins started along c. All the others leave it out.", "Few compounds of Pa have been made, so a missing competing phase is likelier than usual.", "A partly filled 5f shell has several states in r²SCAN, and a calculation can end in one that is up to 0.1 eV per atom above the lowest, with another gap and another ranking of the magnetic orders.", "The moments on protactinium are the spins alone, without the orbital moment, which opposes the spin and is usually as large or larger. The real moments on protactinium, and their order, may be quite different, or they may vanish.", "r²SCAN puts the filled 5f levels of protactinium too high and the empty ones too low, so the real gap may be much wider than r²SCAN's, as it was by 1.5 to 2 eV in our tests of three dioxides.", "With spin–orbit coupling a gap in r²SCAN+rVV10 is usually too narrow, so it needn't be nearer the real one than the gap without."], "caution": "Some of these results are doubtful; see the notes after them.", "values": {"magnetic_order": "ferromagnetic", "kind_of_order_is_decided_in_this_method": false, "net_moment_μB_per_formula_unit": 1.0, "magnetisation_T": 0.034, "site_moments_μB": {"Pa": 0.93}, "with_spin_orbit": {"sizes_of_spin_moments_μB": {"Pa": 0.85}, "net_spin_moment_μB_per_formula_unit": 0.94}, "without_it_on_the_same_k_points": {"sizes_of_spin_moments_μB": {"Pa": 0.93}, "net_spin_moment_μB_per_formula_unit": 1.0}, "list_of_orders": [{"order": "spins opposed in all of the Pa–Pa pairs at 6.43 Å and half at 7.72 Å", "energy_meV_per_magnetic_atom": -0.2}, {"order": "spins opposed in none of the Pa–Pa pairs at 6.43 Å and half at 7.72 Å", "energy_meV_per_magnetic_atom": -0.2}, {"order": "spins opposed in all of the Pa–Pa pairs at 6.43 Å and all at 7.72 Å", "energy_meV_per_magnetic_atom": -0.1}, {"order": "spins opposed in none of the Pa–Pa pairs at 6.43 Å and all at 7.72 Å", "energy_meV_per_magnetic_atom": 0.0}, {"order": "parallel spins", "energy_meV_per_magnetic_atom": 0}]}, "structure": {"cell": {"a": 13.04, "b": 8.263, "c": 6.429, "beta": 98.6}, "sites": [["In", "4i", 0.3121, 0, 0.7573], ["Pa", "2a", 0, 0, 0], ["I", "8j", 0.1117, 0.2598, 0.7823], ["Cl", "4i", 0.1527, 0, 0.3067]], "relaxed_in": "r²SCAN+rVV10", "starting_structure": "a calculated one from the Alexandria database"}, "ground_state": {"method": "r²SCAN+rVV10", "program": "dft", "energy_above_hull_meV_per_atom": 48}, "notes_on_the_results": {"notes": ["By their coarse meshes of k-points, the list's energies can be several meV off.", "The lowest orders that were compared lie within 1 meV per magnetic atom of each other, so in this method the crystal would order only below about 10 K, if at all, unless other pairs of spins couple more strongly.", "The crystal's relaxation moved far from the starting structure.", "The magnetic order is undecided, since the lowest states are too close to rank with confidence. One of them has opposed spins and no net moment, and the values are for another.", "No state is clearly lower than this one, of those found from 11 collinear starts. The list's distances and energies, per Pa, are from rougher runs with fewer k-points, on the structure relaxed from parallel spins. With the full k-points, and relaxed only where that promised a gain, the best other state lies 0.2 meV per Pa lower. That is so slight that parallel spins are shown by convention. The gap depends on the order: in r²SCAN+rVV10 and on the same k-points, another state, with opposed spins and no net moment, has a gap that is 0.06 eV wider. The list leaves out further states, from +0.1 up."]}}